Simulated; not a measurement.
{"title": "A matched pair for the selective deposition of Ru: Ru(tmm)(CO)₃, with Hthd as the inhibitor, on Cu(111) and on SiOCH", "precursor": "Ru(tmm)(CO)₃ [tricarbonyl(trimethylenemethane)ruthenium]", "inhibitor": "Hthd [2,2,6,6-tetramethyl-3,5-heptanedione (enol)]", "co-reactant": "H₂ [hydrogen]", "series": ["Selective deposition: Ru(tmm)(CO)₃ [tricarbonyl(trimethylenemethane)ruthenium], after each inhibitor, on two surfaces. The first is bare Cu(111), and the second is methylated amorphous SiO₂ (a model of SiOCH), with 2.8 Si–CH₃ and 1.4 OH per nm²"], "method": "Plane-wave PAW DFT, on periodic slabs. Learned potentials quenched any glass and proposed the poses and paths, and r²SCAN+rVV10 refined the lowest, so it gives the structures, bond lengths and charges. The other functionals' energies are single points on those structures, with hybrids only where the slab has a gap. A lower pose or path may exist, and only a few sorts of first reaction were searched. On a layer those were up to three sorts at what is left of the surface, and one attack on the inhibitor.", "known_errors": "Such calculations failed our test of whether they predict a measured selectivity. A kinetic rule, which we fixed beforehand, turned their energies into a call of growth on one surface, on the other, or with no selectivity. It was right for 22 of 50 published cases (44%), where always saying “no selectivity” is right for 25. Of the 25 selective cases it got 6 and had 3 backwards, and it called 9 of the other 25 selective. Where all the functionals agreed it was right for 19 of 38. On 24 further cases it got 11, as does that same guess. This tests the slabs, the energies and that rule together, and says nothing of any one energy's accuracy. The simpler comparisons of rates that are given here weren't tested themselves, and neither they nor the methods' agreement should be read as a forecast of whether or where a film grows. Each surface is one small, ideal patch, which is taken to stay as it is. A rate is that of the most reactive site that was found, however scarce, so a face with few such sites can seem as reactive as one with many. Steps, grain boundaries, dirt, later reactions, the precursor's decomposition in the gas and the growth of nuclei are left out, so a ratio of first steps' rates isn't a film's selectivity. This method's transition states missed our check against measurements: r²SCAN+rVV10 put 18 of 19, mostly of small molecules on silicon and metals, lower against the gas than experiments do, and was off by 0.38 eV on average (76% of their mean size, or 3.7 decades in a rate at 250 °C), and rev-vdW-DF2 by 0.30 eV (59%). A second check judged r²SCAN+rVV10's mean errors by pass marks that we fixed beforehand. Its measurements are mostly of small molecules, and its desorptions mostly of weakly bound ones, near 200 K. The 55 free-energy barriers to desorption from metals were 22% off, mostly too high, which passes, but is no better than guessing one value for all (rev-vdW-DF2 was 30% off, mostly too low, and misses). Without Au and Ag r²SCAN+rVV10's error is 32%, which would miss. The 31 on bare oxides and graphite were 18% off, which passes (rev-vdW-DF2 was 29% off, and misses). The 20 prefactors of desorption were 1.5 decades off, mostly too high, which only just passes, but is no better than guessing one value for all. The 16 free-energy barriers to a first reaction on metals were 26% off, mostly too low, which misses (rev-vdW-DF2 was 26% off, mostly too low, and misses). The 14 free-energy barriers to a layer's decomposition on metals were 51% off, mostly too high, which misses, and is no better than guessing one value for all (rev-vdW-DF2 was 50% off, and misses). The worst was four times too high, in a perfect layer that left its fragments no free site, and 3 more layers gave no value. The 10 chances that a precursor reacts at a collision were 4.2 decades off, too high in 8, which misses, and is no better than guessing one value for all (rev-vdW-DF2 was 4.0 decades off, too high in 8, and misses). About half of those references are our estimates from the dose that saturates a face, whereas the calculation is for its best site. The 12 chances that H₂ or CH₄ reacts at a collision with a metal were 1.6 decades off, too high in 12, which passes (rev-vdW-DF2 was 1.0 decades off, too high in 10, and passes). The 43 full layers' densities were 27% off, which misses. On metals the outcome was right for 42 of 43 molecules that react on heating, and 18 of 27 that leave whole, which misses. Another 5 of its slowest cases hadn't ended. No rate was checked for a precursor of Mo, Ru or Hf, on a native oxide, or for any precursor on a layer. The SiOCH slab may not be in its lowest form. ", "definitions": "Energies are electronic ones, in eV, with no zero-point term. A binding energy, a top and a reaction energy count from the surface and the molecule apart, and are negative where they lie lower. A reaction's top is its highest saddle, or what stands in for one, and its products may lie higher still. Its barrier is that top above the whole molecule's bound state, as it's given. No barrier was searched between that state and the gas or a path's start, so the desorption barrier is taken as the binding's size. A reaction's values are those of the site where its path was followed, and its product may lie lower at another. A table of the fastest reaction's rates takes each method's own fastest at each temperature. But on a layer each reaction's way in from the gas was followed too, and gives the top where it's the harder step. A layer's loss counts from the intact layer, with any co-reactant apart. It's that of one of the better-held molecules, so a weaker one may go sooner, and the last ones later. A method that has no value for it is given r²SCAN+rVV10's in the fates. Those and the uptakes are a freshly dosed layer's, before any co-reactant. A star marks what is bound to the surface, and ·H a molecule or ligand that has taken up a hydrogen.", "rates": {"about": "Rates are by transition-state theory, from each named method's energies on r²SCAN+rVV10's structures, with a value for each temperature. The spread is the range of the methods' logarithms. rev-vdW-DF2 and optB88-vdW are close kin, so their agreement shows little. Gases are ideal, with their translation, rigid rotation, symmetry number and spin. Calculated vibrations are r²SCAN+rVV10's harmonic ones, of the whole molecule and of the surface's light atoms that it engages. A small imaginary one counts as real, and any under 50 cm⁻¹ is raised to that. Estimated vibrations come from a rule of ours, which turns a gas's rigid motions into soft vibrations and is fitted to calculated ones, so their prefactors are only typical ones. On 919 calculated states, most of them outside that fit, it misses the free energy's thermal part by 12% on average (about 13-fold in a rate at 280 °C), and by far more with bulky ligands, so it's shifted to match a like calculated state where there is one. For a bulky precursor that is bonded or reacting on an insulator's layer, that shift instead comes from fits of ours to how tightly its structure is held, made on about 4,000 calculated states. With each face left out in turn, they miss those states' thermal part by 5% on average (about threefold in a rate at 250 °C). They're less sure in the most crowded states, and at a top that is no saddle. On a conductor's layer the same fits are used, and are less sure, since they were made on insulators. They're corrected there by half of their mean miss on the clean face, for that precursor or else for others. Every site is taken to cover 0.2 nm², to match the calculated one, to ignore its neighbours and to trap each molecule that strikes it while it's empty. Desorption follows from that by detailed balance. “At once” marks a constant over kT/h, about 10¹³ s⁻¹, where this theory fails and no spread is given. A reaction's rate is how fast an unreacted site is converted for good, if that were its only reaction. A product can fall back until its by-product leaves, or until a further step uses it up, which is assumed to take a second. Only the time that a site spends unreacted is counted, unless a reaction's note says otherwise, so a rate can exceed that step's. A layer's group that leaves as a molecule counts as lost only once it's in the gas. An H atom that splits off an arriving molecule on a metal is assumed not to return. The rate includes the wait for a molecule, so it can't exceed the collisions, and methods that all reach that limit may still differ on the barrier. Tunnelling, other conformers and a weakly bound molecule's free gliding are left out, so the spread isn't the whole error. These are single steps on an ideal face, and not rates of growth.", "celsius": [150, 250, 350], "pressures_Pa": {"precursor": 10, "inhibitor": 100, "co-reactant": 100}}, "surfaces": {"Cu(111)": {"is": "bare Cu(111)", "work_function_eV": {"r²SCAN+rVV10": 4.93}}, "SiOCH": {"is": "methylated amorphous SiO₂ (a model of SiOCH), with 2.8 Si–CH₃ and 1.4 OH per nm²", "note": "This is one patch of 1.5 nm² of one glass, whose sites differ from each other and from other patches'. It has strained small rings, and hollows about 5 Å deep. Its methyls are all on top, where a real low-k film also has them inside, and often pores.", "slab's_band_edges_from_the_vacuum_eV": {"r²SCAN+rVV10": {"highest_filled": -7.73, "lowest_empty": -1.43}, "HSE06-D3(BJ)": {"highest_filled": -8.57, "lowest_empty": -1.24}}}}, "precursor_on_the_clean_surfaces": {"Cu(111)": {"cell": "0.88 nm², 64 atoms before the gas, 4×4 k-points and 540 eV", "doubts": ["Some of these results are doubtful; see the notes after them."], "whole_molecule": {"held_by": "3 bonds between its C and the face's Cu and 3 bonds between its Ru and the face's Cu", "shortest_distances_Å": {"its C to the face's Cu": 1.97, "its Ru to the face's Cu": 2.8}, "its_most_stretched_bond": "Ru–C, by 7%", "bader_charge_of_the_bound_molecule_e": -0.49, "binding_energy_eV": {"r²SCAN+rVV10": -0.74, "rev-vdW-DF2": -0.19, "optB88-vdW": -0.2, "spread": "0.55 eV (74%)"}, "vibrations": "calculated", "desorption": {"log10_prefactor_per_second_at_250_C": 18.4, "log10_rate_constant_per_second": {"r²SCAN+rVV10": [10.4, 11.9, 12.9], "rev-vdW-DF2": ["at once", "at once", "at once"], "optB88-vdW": ["at once", "at once", "at once"]}}}, "fastest_reaction_by_r²SCAN+rVV10_at_250_C": {"equation": "Ru(tmm)(CO)₃ → Ru(tmm)(CO)₂* + CO*", "doubts": ["Its top is the highest structure on the lowest way through all that DFT's search calculated, and may be no true saddle.", "Some of these results are doubtful; see the notes after them."], "sort": "scission of its Ru–CO bond", "lengths_at_its_top_Å": {"Ru–C, parting": 2.1}, "bader_charge_of_the_gas's_atoms_at_its_end_e": -0.65, "reaction_energy_eV": {"r²SCAN+rVV10": -1.67, "rev-vdW-DF2": -1.08, "optB88-vdW": -1.12, "spread": "0.59 eV (35%)"}, "vibrations": "calculated", "log10_prefactor_per_second_at_250_C": 13.4, "notes_on_the_results": {"doubts": ["An approximate top stands in for its transition state, so its rate is rough. By r²SCAN+rVV10 at 250 °C its product mostly falls back, so its rate rests on the assumed further step, and would be higher if that is quicker, as when its parts move apart on the metal or one of them desorbs."]}}, "other_reactions": [{"equation": "Ru(tmm)(CO)₃ → Ru(CO)₃* + tmm*", "doubts": ["Some of these results are doubtful; see the notes after them."], "r²SCAN+rVV10": {"reaction_energy_eV": -1.66}, "notes_on_the_results": {"doubts": ["At 250 °C its product mostly falls back.", "One of its bonds parts where no saddle was located, so its saddle is that of another stage.", "Its saddle is very loose, or another motion's.", "On its path the molecule comes near its periodic image, so the values include that contact."]}}, {"equation": "Ru(tmm)(CO)₃ → C₇H₅O₃Ru* + H*, by C–H scission", "r²SCAN+rVV10": {"reaction_energy_eV": -0.54}}], "notes_on_the_results": {"doubts": ["It isn't taken as the bound molecule, as a reaction's path opens such a bond on its way. That can be easy, and a molecule that settles in that pose is held more firmly, and may face higher barriers, than is given."]}}, "SiOCH": {"cell": "1.45 nm², 109 atoms before the gas, 1×1 k-points and 540 eV", "whole_molecule": {"held_by": "1 hydrogen bond between its O and the face's H", "shortest_distances_Å": {"its O to the face's H": 2.1}, "bader_charge_of_the_bound_molecule_e": 0.0, "binding_energy_eV": {"r²SCAN+rVV10": -0.62, "rev-vdW-DF2": -0.55, "optB88-vdW": -0.78, "HSE06-D3(BJ)": -0.7, "ωB97M-V": -0.64, "spread": "0.23 eV (37%)"}, "vibrations": "calculated", "desorption": {"log10_prefactor_per_second_at_250_C": 17.4, "log10_rate_constant_per_second": {"r²SCAN+rVV10": [11.4, 12.6, "at once"], "rev-vdW-DF2": [12.3, "at once", "at once"], "optB88-vdW": [9.5, 11.0, 12.0], "HSE06-D3(BJ)": [10.5, 11.8, 12.7], "ωB97M-V": [11.2, 12.4, "at once"], "spread": [2.8, null, null]}}}, "fastest_reaction_by_r²SCAN+rVV10_at_250_C": {"equation": "O–H* + Ru(tmm)(CO)₃ → O–Ru(CO)₃(tmm·H)*", "doubts": ["Some of these results are doubtful; see the notes after them."], "sort": "addition of the face's O–H to its tmm ligand and its Ru", "lengths_at_its_top_Å": {"O–H, parting": 0.99, "H–C, forming": 1.87, "Ru–O, forming": 2.7}, "bader_charge_of_the_gas's_atoms_at_its_end_e": 0.73, "reaction_energy_eV": {"r²SCAN+rVV10": -0.94, "rev-vdW-DF2": -0.77, "optB88-vdW": -1.09, "HSE06-D3(BJ)": -0.95, "ωB97M-V": -1.05, "spread": "0.32 eV (34%)"}, "vibrations": "calculated", "log10_prefactor_per_second_at_250_C": 13.0, "notes_on_the_results": {"doubts": ["By r²SCAN+rVV10 at 250 °C its product mostly falls back, so its rate rests on the assumed further step, and would be higher if that is quicker.", "Its saddle is very loose, or another motion's.", "Its reaction energy is that of a lower form of the product, to which no way was calculated."]}}, "other_reactions": [{"equation": "Ru(tmm)(CO)₃ → Ru(tmm)(CO)₂* + CO", "r²SCAN+rVV10": {"reaction_energy_with_the_by_product_in_the_gas_eV": 1.17}}]}}, "inhibitor_on_the_clean_surfaces": {"Cu(111)": {"cell": "1.48 nm², 108 atoms before the gas, 3×3 k-points and 540 eV", "whole_molecule": {"held_by": "no bond or hydrogen bond, going by distances", "shortest_distances_Å": {"its O to the face's Cu": 2.36}, "bader_charge_of_the_bound_molecule_e": -0.08, "binding_energy_eV": {"r²SCAN+rVV10": -1.01, "rev-vdW-DF2": -0.69, "optB88-vdW": -0.93, "spread": "0.32 eV (32%)"}, "vibrations": "calculated", "desorption": {"log10_prefactor_per_second_at_250_C": 17.1, "log10_rate_constant_per_second": {"r²SCAN+rVV10": [5.8, 8.0, 9.5], "rev-vdW-DF2": [9.6, 11.1, 12.0], "optB88-vdW": [6.7, 8.7, 10.1], "spread": [3.8, 3.1, 2.5]}}}, "fastest_reaction_by_r²SCAN+rVV10_at_250_C": {"equation": "Hthd → thd* + H*, by O–H scission", "doubts": ["Some of these results are doubtful; see the notes after them."], "sort": "scission of its O–H bond", "lengths_at_its_top_Å": {"O–H, parting": 1.37}, "bader_charge_of_the_gas's_atoms_at_its_end_e": -1.08, "vibrations": "calculated", "log10_prefactor_per_second_at_250_C": 13.2, "notes_on_the_results": {"doubts": ["By r²SCAN+rVV10 at 250 °C its H could return within a second, so its rate holds only if that H is carried off."]}}, "other_reactions": [{"equation": "Hthd → C₁₁H₁₉O₂* + H*, by C–H scission"}]}, "SiOCH": {"cell": "1.45 nm², 109 atoms before the gas, 1×1 k-points and 540 eV", "whole_molecule": {"held_by": "1 hydrogen bond between its O and the face's H", "shortest_distances_Å": {"its O to the face's H": 1.66}, "bader_charge_of_the_bound_molecule_e": 0.04, "binding_energy_eV": {"r²SCAN+rVV10": -1.08, "rev-vdW-DF2": -1.0, "optB88-vdW": -1.36, "HSE06-D3(BJ)": -1.16, "ωB97M-V": -1.15, "spread": "0.36 eV (33%)"}, "vibrations": "calculated", "desorption": {"log10_prefactor_per_second_at_250_C": 18.8, "log10_rate_constant_per_second": {"r²SCAN+rVV10": [7.3, 9.5, 11.0], "rev-vdW-DF2": [8.2, 10.3, 11.6], "optB88-vdW": [4.0, 6.8, 8.7], "HSE06-D3(BJ)": [6.4, 8.8, 10.4], "ωB97M-V": [6.5, 8.8, 10.4], "spread": [4.2, 3.5, 2.9]}}}, "fastest_reaction_by_r²SCAN+rVV10_at_250_C": {"equation": "OH* + Hthd → thd* + H₂O", "doubts": ["Some of these results are doubtful; see the notes after them."], "sort": "condensation of its O–H with the face's O–H group", "lengths_at_its_top_Å": {"O–H, parting": 1.81, "Si–O, parting": 2.0, "H–O, forming": 0.98, "Si–O, forming": 1.77}, "reaction_energy_with_the_by_product_in_the_gas_eV": {"r²SCAN+rVV10": -0.09, "rev-vdW-DF2": -0.03, "optB88-vdW": -0.35, "HSE06-D3(BJ)": -0.2, "ωB97M-V": -0.27, "spread": "0.32 eV"}, "vibrations": "calculated", "log10_prefactor_per_second_at_250_C": 11.8, "notes_on_the_results": {"doubts": ["Its saddle is that of one stage of the reaction, and wasn't joined to the reactants and the product, so a higher one may lie on the way."]}}, "other_reactions": [{"equation": "Hthd → thd* + H*, by O–H scission, opening one of the face's Si–O bonds", "notes_on_the_results": {"doubts": ["At 250 °C its product mostly falls back."]}}]}}, "inhibitor_layers": {"Cu(111)": {"form": "a layer of C₁₁H₁₉O₂ from Hthd, held by O–Cu bonds (Hthd → C₁₁H₁₉O₂* + ½ H₂)", "molecules_in_the_cell": 2, "molecules_per_nm2": 1.3, "height_Å": 5.8, "bonds_to_the_face": {"O–Cu": {"for_each_molecule": 4.0, "mean_Å": 2.15}}, "share_of_the_face_hidden_from_above": 0.73, "widest_opening_from_above_Å": 2.8, "widest_opening_with_one_missing_Å": 7.9, "energy_of_adding_the_first_eV": {"r²SCAN+rVV10": -1.0, "rev-vdW-DF2": -0.41, "optB88-vdW": -0.68, "spread": "0.59 eV (59%)"}, "loss_by_H₂": {"equation": "C₁₁H₁₉O₂* + H₂ → Hthd + H*", "reaction_energy_with_the_by_product_in_the_gas_eV": {"r²SCAN+rVV10": 0.49, "rev-vdW-DF2": 0.11, "optB88-vdW": 0.53, "spread": "0.42 eV (86%)"}, "vibrations": "calculated", "log10_rate_per_molecule_per_second": {"r²SCAN+rVV10": [-1.2, -0.3, 0.4], "rev-vdW-DF2": [-0.4, 0.4, 1.0], "optB88-vdW": [-0.9, 0.1, 0.7], "spread": [0.8, 0.7, 0.6]}}}, "SiOCH": {"no_layer": "No layer was built, since by r²SCAN+rVV10 the whole molecule leaves within a second even at 100 °C, and no reaction that was found would leave a lasting product within an hour at 1 kPa and up to 400 °C."}}, "precursor_on_a_layer_with_one_molecule_missing": {"Cu(111)": {"cell": "1.48 nm², with 140 atoms in the slab and its layer, 2×2 k-points and a cutoff of 540 eV", "doubts": ["Some of these results are doubtful; see the notes after them."], "not_searched": ["No further reaction was searched, since in the learned potential the precursor reacts freely with the face itself."], "whole_molecule": {"held_by": "bonding of its C to the face's Cu and bonding of its Ru to the face's Cu", "shortest_distances_Å": {"its C to the face's Cu": 2.14}, "height_of_its_Ru_above_the_undisturbed_layer's_highest_heavy_atom_Å": -2.7, "bader_charge_of_the_bound_molecule_e": -0.67, "binding_energy_eV": {"r²SCAN+rVV10": -1.25, "rev-vdW-DF2": -0.68, "optB88-vdW": -0.74, "spread": "0.57 eV (46%)"}, "vibrations": "estimated", "desorption": {"log10_prefactor_per_second_at_250_C": 18.2, "log10_rate_constant_per_second": {"r²SCAN+rVV10": [4.0, 6.8, 8.6], "rev-vdW-DF2": [10.8, 12.3, "at once"], "optB88-vdW": [10.1, 11.7, 12.7], "spread": [6.8, 5.5, null]}}}, "fastest_reaction_by_r²SCAN+rVV10_at_250_C": {"equation": "Ru(tmm)(CO)₃ → Ru(tmm)(CO)₂* + CO*", "doubts": ["Some of these results are doubtful; see the notes after them."], "sort": "scission of its Ru–CO bond", "lengths_at_its_top_Å": {"Ru–C, parting": 2.61}, "reaction_energy_eV": {"r²SCAN+rVV10": -1.75, "rev-vdW-DF2": -1.18, "optB88-vdW": -1.3, "spread": "0.57 eV (33%)"}, "vibrations": "estimated", "log10_prefactor_per_second_at_250_C": 12.7, "notes_on_the_results": {"doubts": ["By r²SCAN+rVV10 at 250 °C its product mostly falls back, so its rate rests on the assumed further step, and would be higher if that is quicker, as when its parts move apart on the metal or one of them desorbs.", "Its saddle wasn't followed down to the reactants and the products.", "The search moved inhibitors by up to 1.7 Å across the face, and the energies include that. No barrier to those moves was calculated, so the layer may block more than this shows."]}}, "notes_on_the_results": {"doubts": ["The search moved inhibitors by up to 1.6 Å across the face, and the energies include that. No barrier to those moves was calculated, so the layer may block more than this shows."]}}}, "comparison": {"about": "These are calculated steps on ideal slabs, and no forecast of whether or where a film grows, even where the methods agree. A rule that we built on such steps called 22 of 50 published cases of selective deposition rightly (44%), where always saying “no selectivity” gets 25. What follows comes from the same states as the rates above. The precursor's uptake is how often an empty site gains it for at least a second. Where the bound molecule stays that long, every collision is assumed to count, less any that a calculated saddle before that state turns back. Otherwise it's the collisions times the chance of its likeliest reaction that leaves its central atom there. It has a range where a product can fall back or carry that atom off, or where the whole molecule, if it ignored its neighbours, would fill most sites but leaves within a second, as the further step that uses that state up takes a second or no time. Where r²SCAN+rVV10 has a by-product leave within that second, its calculated exit is the further step, and gives no range. By our own criterion the inhibitor stays where a lone molecule takes the layer's form within 100 s at 100 Pa, and then can't return to the gas within a second. A form that loses an H to a metal, or an acidic one to a bare metallic nitride's N or a metal's adsorbed O (whose hop to the metal is assumed), stays instead unless it's over 0.2 eV uphill in free energy, with that H adsorbed or gone as H₂ at 0.1 Pa, and always where we lack the H's energy. The layer is then taken to be complete, unless heat removes one of its molecules, or takes one over the top of a scission on a metal (other than a β hydrogen's), within a second, which may only thin it, and the precursor then has no rate. Nor has it where a form that wouldn't last crosses such a top, or loses one of two fragments other than H, sooner than it returns to the gas. Otherwise, where no form stays the surface is taken to be clean, though a few molecules may still break there, and where only another form does, whose layer wasn't calculated, the precursor has no rate. A layer is full by our own cut-off on what a further molecule gains, and a missing molecule's site is as it was before the inhibitor came. Further bonds, cross-links and reactions of a molecule's leftover ligands are left out, and only a few sorts of loss were searched. A form that has given off a by-product is assumed not to return, though on a hydroxylated oxide it might, by taking a neighbouring OH's proton.", "the_inhibitor's_fate": {"Cu(111)": {"note": "These leave out its decomposition, which has no calculated rate.", "r²SCAN+rVV10": ["stays unless it decomposes", "stays unless it decomposes", "stays unless it decomposes"], "rev-vdW-DF2": ["reacts too slowly to stay", "doesn't stay", "doesn't stay"], "optB88-vdW": ["stays unless it decomposes", "stays unless it decomposes", "stays unless it decomposes"]}, "SiOCH": {"r²SCAN+rVV10": ["reacts too slowly to stay", "reacts too slowly to stay", "reacts too slowly to stay"], "rev-vdW-DF2": ["reacts too slowly to stay", "reacts too slowly to stay", "reacts too slowly to stay"], "optB88-vdW": ["reacts too slowly to stay", "reacts too slowly to stay", "reacts too slowly to stay"], "HSE06-D3(BJ)": ["reacts too slowly to stay", "reacts too slowly to stay", "reacts too slowly to stay"], "ωB97M-V": ["reacts too slowly to stay", "reacts too slowly to stay", "reacts too slowly to stay"]}}, "log10_of_the_precursor's_uptake_on_Cu(111)_over_that_on_SiOCH": {"without the inhibitor": {"r²SCAN+rVV10": [10.9, "8.8 to 10.2", "5.8 to 11.0"], "rev-vdW-DF2": [6.0, "2.7 to 7.3", "0.8 to 8.3"], "optB88-vdW": ["3.1 to 5.0", "0.7 to 5.3", "-1.4 to 6.6"], "spread": [7.8, 8.1, 7.2]}}, "at_250_C": {"the inhibitor": "By r²SCAN+rVV10, on Cu(111) the inhibitor stays unless it decomposes, and on SiOCH it reacts too slowly to stay. On Cu(111) the layer's form lasts only if the H that it loses is carried off. On Cu(111) H₂ removes a better-held molecule of the layer in about 10^0 s (C₁₁H₁₉O₂* + H₂ → Hthd + H*, +0.5 eV). What that leaves can differ from the calculated gap. On Cu(111) no rate is given for the layer's loss by heat. By rev-vdW-DF2, on Cu(111) it doesn't stay.", "without the inhibitor": "By r²SCAN+rVV10, on Cu(111) the precursor is taken up by reacting (Ru(tmm)(CO)₃ → Ru(tmm)(CO)₂* + CO*), at very roughly 10^3 s⁻¹, or at about 10^4 s⁻¹ if the product of another path (Ru(tmm)(CO)₃ → Ru(CO)₃* + tmm*), which can fall back, is used up at once. On Cu(111) the top is approximate, so the rate is rough. On SiOCH the precursor is taken up by reacting (O–H* + Ru(tmm)(CO)₃ → O–Ru(CO)₃(tmm·H)*), at about 10^-6 s⁻¹. On SiOCH that reaction may have an easier way than the one that is given, so the rate may be too low. Its calculated uptake is at least tenfold faster on Cu(111) by r²SCAN+rVV10 and rev-vdW-DF2, but left undecided between the two by optB88-vdW."}}, "run_times": {"about": "Measured hours of all the calculations that this pair draws on, most of which other records share. A card is a GPU.", "programs": ["dft", "dft", "PET-MAD-S 1.6.0", "dft-python", "simple-dftd3 1.7"], "r²SCAN+rVV10": {"core_hours": 2309.69, "card_hours": 0.31}, "rev-vdW-DF2": {"core_hours": 227.84}, "optB88-vdW": {"core_hours": 234.14}, "HSE06-D3(BJ)": {"core_hours": 1.91, "card_hours": 0.08}, "ωB97M-V": {"core_hours": 4.52, "card_hours": 0.18}, "searches, and other runs": {"core_hours": 854.5, "card_hours": 0.27}}}